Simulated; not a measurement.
{"formula": "LiCrN2", "space_group": "Pna2_1", "property": "band gap", "method": {"name": "HSE06, without phonons or spin–orbit coupling", "program": "dft", "known_error": "In our tests on 44 magnetic insulators of 3d metals, HSE06 missed the measured gap, mostly an edge of absorption, by 0.7 eV on average, and was usually too wide."}, "notes": ["The least direct gap is taken within one spin.", "HSE06's band edges were sought on its k-mesh, at points where the ground state's bands lie at or near their edges, and where its own levels pointed to a narrower gap. So a place that symmetry doesn't fix is usually taken from those bands, and is only rough.", "HSE06 can open a false gap in a magnetic chalcogenide, pnictide or intermetallic compound of V, Cr, Fe, Co or Ni that is really a metal, or make a real gap far too wide: in one of our tests three times the measured one.", "Coordinates of k are in the reciprocal axes of the conventional cell.", "The remaining notes are on the crystal's structure and ground state.", "r²SCAN can give a metal moments that are too large, or that the real one lacks, and can choose the wrong order."], "caution": "The crystal's structure or ground state is in some doubt; see the notes after the results.", "structure": {"cell": {"a": 5.36, "b": 6.469, "c": 5.054}, "sites": [["Li", "4a", 0.0833, 0.1233, 0], ["Cr", "4a", 0.0739, 0.6256, 0.0118], ["N", "4a", 0.0517, 0.5958, 0.3591], ["N", "4a", 0.1069, 0.1554, 0.4229]], "relaxed_in": "r²SCAN", "starting_structure": "a calculated one from the Alexandria database"}, "values": {"band_gap_eV": 0.32, "gap_type": "indirect", "valence_top_at": "near k = (0.5, 0.37, 0.39)", "conduction_bottom_at": "Γ", "least_direct_gap_eV": 0.39, "least_direct_gap_at": "Γ"}, "ground_state": {"method": "r²SCAN", "program": "dft", "energy_above_hull_meV_per_atom": 119, "band_gap_eV": 0.0, "magnetic_order": "ferromagnetic"}, "notes_on_the_results": {"notes": ["Both edges belong to the majority spin.", "The remaining notes are on the crystal's structure and ground state.", "Without a U, r²SCAN may turn an insulating nitride with moments into a metal: in our tests HSE06 opened a gap of over 0.3 eV in 12 of 40 such metals."]}, "run_times": {"this_property": ["HSE06 single point with band energies, 3 runs (16 atoms, 108 k-points, spin-polarised): from 96 s (bands at 4 k-points) to 1.9 min (bands at 13 k-points) on 16 vCPUs (Intel Xeon), summing to 5.2 min.", "PBEsol+U single point, 4 runs (16 atoms, 3×3×3 k-mesh, spin-polarised): 8 to 15 s each on 4 vCPUs (Intel Xeon), summing to 52 s.", "PBEsol+U search for the lowest filling of the orbitals (16 atoms, 3×3×3 k-mesh, spin-polarised, light settings): 91 s on 4 vCPUs (Intel Xeon).", "Together these used 93 vCPU-minutes."]}}